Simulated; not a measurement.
{"formula": "LuNiPb", "space_group": "P-62m", "property": "phonon spectrum", "method": {"name": "harmonic phonons by finite displacements in r²SCAN", "program": "Our DFT code for the forces and phonopy 4.13 for the interpolation, with our own scripts for the force constants and sums", "known_error": "In our tests of r²SCAN, 11 of 136 crystals with a measured structure had an imaginary mode, and in 7 crystals whose lowest mode was at 20i to 73i cm⁻¹, VASP's lay within 9 cm⁻¹ of it."}, "notes": ["The force constants are from frozen waves at 6 distinct wavevectors, on a superlattice that is at least 14 Å across. The softest waves were calculated again with more k-points.", "The electrons are smeared by 0.15 eV, which weakens any anomaly that comes from the Fermi surface.", "The zone's boundary is listed only where a wave doubles the cell.", "In a metal an imaginary mode can depend on the functional: in our test on a compound without moments, one of about 70i cm⁻¹ in r²SCAN was a real 75 in PBEsol.", "The k-points can move a metal's low modes far: in our tests a denser mesh raised one by half in one metal, and made a large imaginary one real in another.", "The dispersion's lines are in the reciprocal axes of the conventional cell, and run from Γ up to the wave that doubles the primitive cell. A point with * is interpolated, which is least sure for the lowest branches, and can make a real mode imaginary.", "A negative frequency is an imaginary one.", "The vibrations are calculated without spin–orbit coupling, which can shift them with such heavy atoms."], "caution": "Some of these results are doubtful; see the notes after them.", "values": {"has_imaginary_modes": true, "most_imaginary_frequency_cm-1": -20, "most_imaginary_at": "A", "highest_frequency_cm-1": 192, "optical_frequencies_at_gamma_cm-1": [56, 74, 78, 78, 82, 82, 96, 96, 99, 99, 104, 120, 125, 128, 128, 130, 142, 151, 151, 161, 161, 171, 171, 178], "frequencies_at_zone_boundary_cm-1": {"A": [-20, 61, 61, 69, 69, 73, 81, 83, 83, 88, 89, 89, 98, 105, 110, 122, 122, 127, 131, 131, 155, 155, 160, 160, 169, 169, 192], "L": [30, 46, 63, 64, 69, 72, 74, 80, 81, 85, 89, 90, 93, 100, 116, 121, 122, 134, 137, 139, 155, 156, 157, 159, 164, 168, 192], "M": [46, 46, 53, 55, 61, 73, 76, 80, 89, 92, 94, 104, 106, 107, 114, 121, 122, 122, 124, 136, 153, 160, 164, 169, 170, 172, 178]}, "dispersion_cm-1": {"(ζ, 0, 0)": {"ζ = 0": [0, 0, 0, 56, 74, 78, 78, 82, 82, 96, 96, 99, 99, 104, 120, 125, 128, 128, 131, 142, 151, 151, 161, 161, 171, 171, 178], "ζ = 1/4*": [26, 29, 45, 54, 68, 72, 77, 82, 84, 94, 97, 99, 104, 106, 120, 122, 124, 126, 128, 135, 152, 157, 163, 165, 170, 172, 178], "ζ = 1/2": [46, 46, 53, 55, 61, 73, 76, 80, 89, 92, 94, 104, 106, 107, 114, 121, 122, 122, 124, 136, 153, 160, 164, 169, 170, 172, 178]}, "(ζ, ζ, 0)": {"ζ = 0": [0, 0, 0, 56, 74, 78, 78, 82, 82, 96, 96, 99, 99, 104, 120, 125, 128, 128, 131, 142, 151, 151, 161, 161, 171, 171, 178], "ζ = 1/3*": [46, 53, 53, 60, 60, 61, 79, 79, 96, 98, 100, 100, 101, 104, 104, 121, 121, 127, 127, 131, 154, 163, 163, 168, 168, 174, 178], "ζ = 1/2": [46, 46, 53, 55, 61, 73, 76, 80, 89, 92, 94, 104, 106, 107, 114, 121, 122, 122, 124, 136, 153, 160, 164, 169, 170, 172, 178]}, "(0, 0, ζ)": {"ζ = 0": [0, 0, 0, 56, 74, 78, 78, 82, 82, 96, 96, 99, 99, 104, 120, 125, 128, 128, 131, 142, 151, 151, 161, 161, 171, 171, 178], "ζ = 1/4": [50, 50, 63, 63, 63, 66, 75, 75, 80, 94, 94, 96, 103, 119, 119, 120, 122, 130, 130, 132, 154, 154, 162, 162, 169, 169, 185], "ζ = 1/2": [-20, 61, 61, 69, 69, 73, 81, 83, 83, 88, 89, 89, 98, 105, 110, 122, 122, 127, 131, 131, 155, 155, 160, 160, 169, 169, 192]}}, "density_of_states": {"bin_width_cm-1": 10, "percent_of_modes": [0, 0, 1, 2, 4, 5, 8, 7, 9, 9, 7, 7, 11, 5, 0, 9, 12, 2, 2, 1], "percent_imaginary": "<0.1"}, "mean_frequency_cm-1": null, "zero_point_energy_meV_per_atom": null, "vibrational_entropy_J_per_K_mol_atoms": null, "isochoric_heat_capacity_J_per_K_mol_atoms": null}, "structure": {"cell": {"a": 7.447, "c": 3.705}, "sites": [["Lu", "3f", 0.3984, 0, 0], ["Ni", "1a", 0, 0, 0], ["Ni", "2d", "1/3", "2/3", 0.5], ["Pb", "3g", 0.7312, 0, 0.5]], "relaxed_in": "r²SCAN", "starting_structure": "a calculated one from the Materials Project"}, "ground_state": {"method": "r²SCAN", "program": "our DFT code", "energy_above_hull_meV_per_atom": 5, "magnetic_order": "none"}, "notes_on_the_results": {"notes": ["There are imaginary modes at 1 of the 6 wavevectors that were calculated. The lowest calculated mode is 20i cm⁻¹ at A. It has 87% of its kinetic energy on Ni and 13% on Lu, and moves the atoms mostly along c. Ni moves furthest. So the crystal, as calculated, would probably distort at 0 K, unless zero-point motion prevents it. Heat can make such a structure stable, which harmonic phonons can't show.", "The sums over the modes don't count as values, since they need every mode to be real. With every imaginary mode taken as a real one of the same size, the sums over the zone give a mean frequency of 110 cm⁻¹, a zero-point energy of 20.5 meV per atom, and at 298 K an entropy of 43.0 and a heat capacity of 24.3 J/(K·mol of atoms). The lowest gap in the spectrum runs from 142 to 151 cm⁻¹.", "The remaining notes are on the crystal's structure and ground state.", "The crystal lies 5 meV per atom above another structure of this formula, one from our own calculations in space group F-43m."]}, "run_times": {"this_property": ["Our DFT code, r²SCAN single point (9 atoms, 768 k-points): 82 s on 4 vCPUs (Intel Xeon).", "Our DFT code, r²SCAN single point, 43 runs: from 38 s (9 atoms, 2,000 k-points) to 11 min (36 atoms, 192 k-points) on 16 vCPUs, summing to 3.4 h.", "phonopy, phonon spectrum and thermal properties from given force constants (9 atoms): 1 s on 4 vCPUs (AMD EPYC).", "phonopy, phonon density of states from given force constants (9 atoms): 1 s on 4 vCPUs (AMD EPYC).", "phonopy, phonon dispersion from given force constants (9 atoms): 1 s on 4 vCPUs (AMD EPYC).", "Together these used 55 vCPU-hours."]}}